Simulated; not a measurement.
{"property": "hyperfine couplings of a paramagnetic defect, as ESR and ENDOR would see them", "host": "zinc-blende InP", "formula": "InP", "defect": "Sn on a site of In next to an interstitial H", "symbol": "Sn_In–H_i", "charge": 1, "spin_S": "1/2", "method": "Every coupling is calculated by DFT, and not measured, in the plane-wave PAW program VASP 6.6.1 (a patched build), with the tensors as in Szász, Hornos, Marsman and Gali (Phys. Rev. B 88, 075202). Each is under its method's name: the screened hybrid HSE06; DD-PBE0, an unscreened hybrid with a share of 1/ε∞ = 0.103 of exact exchange (with ε∞ from r²SCAN in our DFT code); the meta-GGA r²SCAN; or the GGA PBEsol. With less exact exchange a trapped carrier tends to spread further. The cell has 216 sites, on r²SCAN's lattice from our DFT code, with one mean-value k-point, a cutoff of 400 eV and the PAW files H, In, P_GW and Sn_d_GW. The starting structure and the spin came from an earlier search over sites, shapes and spins, in r²SCAN and HSE06 in our DFT code. HSE06 relaxed it at that spin, aiming at forces under 0.05 eV/Å. Each method was then made self-consistent at that one structure and spin, from HSE06's orbitals. To show the one k-point's error, which is probably smaller in the hybrids, PBEsol was also run on a 2×2×2 Monkhorst–Pack mesh. It leaves out the frozen core's polarisation at In, P and Sn. No quadrupole coupling is given for In, as the field gradient there depends too much on the PAW file or on spin–orbit coupling. The calculation is scalar-relativistic, with no spin–orbit coupling, and so has no g shift and no orbital term. It has no vibrations either. Nuclear spins, moments and abundances are from EasySpin's table, after Stone (IAEA INDC(NDS)-0658 and 0650).", "lab_check": "For nuclei other than transition-metal guests' own, the method passed its check against 73 measured couplings of 45 centres: HSE06's median error in a coupling's size was 7%, with 65 within 30%. DD-PBE0's was 7%, r²SCAN's 10% and PBEsol's 19%. HSE06's median error in 16 measured quadrupole couplings' sizes was 8%, and 58 of 71 centres had the point group of their source's model. Signs weren't checked, and many of the measured values were read from abstracts or from others' tables. Another 8 measured centres have no finished calculation.", "known_error": "In tests in HSE06 on a few centres, the largest coupling of the atom with the most spin changed by up to 7% in a cell twice as large (5 centres, in SiC, AlN, Si₃N₄ and HfO₂), by up to 3% with a higher cutoff and finer grids (9 centres), and by under 1% when relaxed further (10). In the first two of those tests, weaker couplings changed by up to 11% and 6%. All of those were at the Γ point. For five more centres in smaller cells of InGaZnO₄, In₂O₃ and ZnO, three of them at a mean-value point, the higher cutoff and finer grids changed none by over 4%. In narrower gaps the spin reaches further, and the errors are larger: for Se⁺ in Si, in PBEsol, 512 sites on a mesh changed the nearest Si's coupling by about 20%, and a weaker one by over a factor of two. Each PAW file was tested on a few small radicals or free ions, against all-electron X2C in PySCF in the same functional, with the coupling's operator by our own code. Each isotope below has VASP's error in a for the worst test with s-like spin, and for the worst with pure p or d spin, whose a comes from polarisation alone, where there was such a test. Those errors are percentages of the all-electron HSE06 value, and a positive one lies on the side away from zero. With p or d spin, much of r²SCAN's and PBEsol's difference from HSE06 in a is this error in the core's treatment, so b and the atoms' spins compare the functionals more fairly. The field gradients weren't tested in that way. Quadrupole couplings of B, Zn, Ga, Ge and In may be somewhat off. Searching 61 defects again, with three times the random moves, found a lower state at 7 of their 183 stable charges (4%).", "definitions": "Couplings are for H = S·A·I, with the state's whole spin S, and include the sign of the isotope's magnetic moment. The isotropic part a is the contact term. The axial part b is half of the dipolar principal value of largest size, so an axial tensor has a + 2b along its axis and a − b across it. At g = 2, 28.0 MHz splits a line by 1 mT. Vzz is the electric field gradient's principal value of largest size, and η is |Vxx − Vyy|/|Vzz|. In the methods other than HSE06, b and Vzz are from the principal values whose axes lie nearest to HSE06's. An atom's spin is the net spin, in electrons, of all the space that is nearer to it than to any other atom, so a vacancy's is shared among its neighbours. The parts by angular momentum are those within its PAW sphere, which misses much of a diffuse orbital and can take in some of a neighbour's. Places are in Å from the defect's middle. They and the axes are in the Cartesian frame of the primitive cell below. A small v is a vacancy.", "notes": ["In the search this charge was never the lowest, at any Fermi level in the gap, so it would be seen only out of equilibrium, as after light or irradiation."], "structure_in_HSE06": {"in_words": "One Sn lies on a 4-fold site of In, with 4 P at 2.54 to 3.15 Å. One H lies between the sites, with 1 P at 1.44 Å. Those two atoms are 4.59 Å apart.", "atoms_as_element_x_y_z_spin": ["Sn 1.33 1.32 -1.32 0.39", "H -1.33 -1.32 1.32 0.07", "P -0.49 -0.50 0.50 0.06", "P 2.79 2.79 0.16 0.10", "P -0.15 2.79 -2.79 0.10", "P 2.79 -0.16 -2.79 0.10", "In -1.74 -1.74 -1.39 0.01", "In -1.74 1.39 1.74 0.01", "In 1.39 -1.74 1.74 0.01", "P -3.17 -3.17 0.17 0.00", "P -3.17 -0.17 3.18 0.00", "P -0.17 -3.17 3.18 0.00", "In -4.61 -1.66 1.66 0.00", "In -1.65 -4.61 1.66 0.00", "In -1.66 -1.66 4.61 0.00"]}, "spin_on_all_atoms_by_element": {"HSE06": {"H": 0.07, "In": 0.09, "P": 0.45, "Sn": 0.39}, "DD-PBE0": {"H": 0.07, "In": 0.09, "P": 0.48, "Sn": 0.35}, "r²SCAN": {"H": 0.08, "In": 0.08, "P": 0.47, "Sn": 0.36}, "PBEsol": {"H": 0.07, "In": 0.1, "P": 0.52, "Sn": 0.32}, "PBEsol on the mesh": {"H": 0.07, "In": 0.11, "P": 0.51, "Sn": 0.32}}, "isotopes": {"¹¹⁹Sn": {"I": "1/2", "γ/2π_MHz/T": -15.966, "natural_abundance_percent": 8.59, "tests_on_radicals": {"with s-like spin": {"all_electron_a_in_HSE06_MHz": -4108, "VASP's_error_percent": {"HSE06": -2, "r²SCAN": -3, "PBEsol": 4}}, "with pure p spin": {"all_electron_a_in_HSE06_MHz": -1134, "VASP's_error_percent": {"HSE06": -9, "r²SCAN": -22, "PBEsol": 8}}, "VASP's_error_in_b_in_HSE06_percent": 0}}, "¹H": {"I": "1/2", "γ/2π_MHz/T": 42.577, "natural_abundance_percent": 99.9885, "tests_on_radicals": {"with s-like spin": {"all_electron_a_in_HSE06_MHz": 1440, "VASP's_error_percent": {"HSE06": 0, "r²SCAN": 1, "PBEsol": 0}}}}, "³¹P": {"I": "1/2", "γ/2π_MHz/T": 17.251, "natural_abundance_percent": 100.0, "tests_on_radicals": {"with s-like spin": {"all_electron_a_in_HSE06_MHz": 1159, "VASP's_error_percent": {"HSE06": 2, "r²SCAN": -4, "PBEsol": 3}}, "with pure p spin": {"all_electron_a_in_HSE06_MHz": 131, "VASP's_error_percent": {"HSE06": 14, "r²SCAN": -21, "PBEsol": 31}}, "VASP's_error_in_b_in_HSE06_percent": -1}}, "¹¹⁵In": {"I": "9/2", "γ/2π_MHz/T": 9.386, "Q_barn": 0.77, "natural_abundance_percent": 95.71, "tests_on_radicals": {"with s-like spin": {"all_electron_a_in_HSE06_MHz": 3007, "VASP's_error_percent": {"HSE06": -1, "r²SCAN": 1, "PBEsol": 4}}, "with pure p spin": {"all_electron_a_in_HSE06_MHz": -489, "VASP's_error_percent": {"HSE06": 8, "r²SCAN": 53, "PBEsol": 2}}, "VASP's_error_in_b_in_HSE06_percent": 2}}}, "about_the_shells": "No symmetry was imposed on the runs. The approximate point group has those of the crystal's operations that keep the nearby atoms within 0.07 Å (0.2 Å in a flexible network, if its bonds match), and the main spins and their couplings within 15%, in HSE06 or on a mesh if one was run. Spins and tensors are averaged over it, since the supercell and its k-point often have less symmetry than the defect. Where they split like nuclei by more than that, the group found is too low. A shell is the nuclei of one element that lie about as far from the defect's middle and whose principal values match within about 5% of the largest, by symmetry or by chance. Its values are their mean, and its place, neighbours and axis are those of one of them. Only the defect's own atoms, those with the most spin and the most strongly coupled are given, and none that lies nearly as close to the defect's image in the next cell. The values are for one frozen structure, whose spin can be gathered on fewer atoms than ESR finds. A real centre that hops or tunnels between like distortions shows their average, and one on another of the host's sites may differ.", "approximate_point_group": "C3v", "shells": [{"nucleus": "¹¹⁹Sn", "count": 1, "role": "the defect's own and the one with the most spin in HSE06", "place_Å": "1.33 1.32 -1.32", "neighbours": "3 P at 2.54 Å", "spin_on_each_atom": {"HSE06": 0.387, "DD-PBE0": 0.355, "r²SCAN": 0.365, "PBEsol": 0.316, "PBEsol on the mesh": 0.319}, "spin_in_its_sphere_in_HSE06": {"s": 0.112, "p": 0.168, "d": 0.001, "f": 0.002}, "isotropic_a_MHz": {"HSE06": -5145, "DD-PBE0": -4821, "r²SCAN": -5135, "PBEsol": -4463, "PBEsol on the mesh": -4535}, "axial_b_MHz": {"HSE06": -322, "DD-PBE0": -292, "r²SCAN": -303, "PBEsol": -251, "PBEsol on the mesh": -253}, "principal_values_in_HSE06_MHz": [-5788, -4823, -4823], "axis_of_b_in_HSE06": "-0.58 -0.58 0.58"}, {"nucleus": "¹H", "count": 1, "role": "the defect's own", "place_Å": "-1.33 -1.32 1.32", "from_the_nearest_atom_with_the_most_spin_Å": 4.59, "neighbours": "1 P at 1.44 Å", "spin_on_each_atom": {"HSE06": 0.075, "DD-PBE0": 0.071, "r²SCAN": 0.078, "PBEsol": 0.066, "PBEsol on the mesh": 0.067}, "spin_in_its_sphere_in_HSE06": {"s": 0.042}, "isotropic_a_MHz": {"HSE06": 163, "DD-PBE0": 151, "r²SCAN": 177, "PBEsol": 129, "PBEsol on the mesh": 134}, "axial_b_MHz": {"HSE06": 0.68, "DD-PBE0": 0.73, "r²SCAN": 0.81, "PBEsol": 0.85, "PBEsol on the mesh": 0.91}, "principal_values_in_HSE06_MHz": [164, 162, 162], "axis_of_b_in_HSE06": "-0.58 -0.58 0.58"}, {"nucleus": "³¹P", "count": 1, "place_Å": "-0.49 -0.50 0.50", "from_the_nearest_atom_with_the_most_spin_Å": 3.15, "neighbours": "1 H at 1.44 Å and 3 In at 2.58 Å", "spin_on_each_atom": {"HSE06": 0.058, "DD-PBE0": 0.059, "r²SCAN": 0.056, "PBEsol": 0.059, "PBEsol on the mesh": 0.059}, "spin_in_its_sphere_in_HSE06": {"s": 0.017, "p": -0.011, "d": 0.017}, "isotropic_a_MHz": {"HSE06": 377, "DD-PBE0": 359, "r²SCAN": 406, "PBEsol": 330, "PBEsol on the mesh": 319}, "axial_b_MHz": {"HSE06": -10.8, "DD-PBE0": -8.05, "r²SCAN": -11.9, "PBEsol": -4.44, "PBEsol on the mesh": -4.25}, "principal_values_in_HSE06_MHz": [388, 388, 356], "axis_of_b_in_HSE06": "-0.58 -0.58 0.58"}, {"nucleus": "³¹P", "count": 3, "place_Å": "-0.15 2.79 -2.79", "from_the_nearest_atom_with_the_most_spin_Å": 2.54, "neighbours": "1 Sn at 2.54 Å and 3 In at 2.59 Å", "spin_on_each_atom": {"HSE06": 0.097, "DD-PBE0": 0.098, "r²SCAN": 0.097, "PBEsol": 0.095, "PBEsol on the mesh": 0.095}, "spin_in_its_sphere_in_HSE06": {"s": 0.005, "p": 0.049, "d": 0.002}, "isotropic_a_MHz": {"HSE06": 78.1, "DD-PBE0": 72.7, "r²SCAN": 94.1, "PBEsol": 75.4, "PBEsol on the mesh": 76.4}, "axial_b_MHz": {"HSE06": 34.0, "DD-PBE0": 34.2, "r²SCAN": 34.1, "PBEsol": 32.4, "PBEsol on the mesh": 32.4}, "principal_values_in_HSE06_MHz": [146, 46.5, 41.7], "axis_of_b_in_HSE06": "0.21 -0.69 0.69"}, {"nucleus": "¹¹⁵In", "count": 3, "place_Å": "4.29 4.28 -1.34", "from_the_nearest_atom_with_the_most_spin_Å": 4.18, "neighbours": "4 P at 2.55 to 2.59 Å", "spin_on_each_atom": {"HSE06": 0.018, "DD-PBE0": 0.018, "r²SCAN": 0.017, "PBEsol": 0.019, "PBEsol on the mesh": 0.019}, "spin_in_its_sphere_in_HSE06": {"s": 0.003, "p": 0.014, "d": 0.005}, "isotropic_a_MHz": {"HSE06": 55.3, "DD-PBE0": 52.5, "r²SCAN": 51.4, "PBEsol": 54.7, "PBEsol on the mesh": 57.2}, "axial_b_MHz": {"HSE06": 10.0, "DD-PBE0": 10.0, "r²SCAN": 10.1, "PBEsol": 9.82, "PBEsol on the mesh": 9.74}, "principal_values_in_HSE06_MHz": [75.3, 46.2, 44.4], "axis_of_b_in_HSE06": "-0.51 -0.51 0.69"}, {"nucleus": "¹¹⁵In", "count": 3, "place_Å": "-1.74 -1.74 -1.39", "from_the_nearest_atom_with_the_most_spin_Å": 4.34, "neighbours": "4 P at 2.54 to 2.58 Å and 1 H at 2.77 Å", "spin_on_each_atom": {"HSE06": 0.006, "DD-PBE0": 0.006, "r²SCAN": 0.006, "PBEsol": 0.006, "PBEsol on the mesh": 0.006}, "spin_in_its_sphere_in_HSE06": {"s": 0.002, "p": 0.004, "d": 0.001}, "isotropic_a_MHz": {"HSE06": 50.1, "DD-PBE0": 50.7, "r²SCAN": 54.6, "PBEsol": 51.4, "PBEsol on the mesh": 60.6}, "axial_b_MHz": {"HSE06": 2.35, "DD-PBE0": 2.15, "r²SCAN": 2.44, "PBEsol": 1.79, "PBEsol on the mesh": 1.98}, "principal_values_in_HSE06_MHz": [54.8, 47.9, 47.7], "axis_of_b_in_HSE06": "0.47 0.47 0.75"}, {"nucleus": "³¹P", "count": 3, "place_Å": "-0.18 5.73 -5.73", "from_the_nearest_atom_with_the_most_spin_Å": 6.41, "neighbours": "4 In at 2.55 to 2.56 Å", "spin_on_each_atom": {"HSE06": 0.021, "DD-PBE0": 0.022, "r²SCAN": 0.023, "PBEsol": 0.024, "PBEsol on the mesh": 0.024}, "spin_in_its_sphere_in_HSE06": {"s": 0.001, "p": 0.011}, "isotropic_a_MHz": {"HSE06": 24.3, "DD-PBE0": 22.9, "r²SCAN": 28.3, "PBEsol": 24.4, "PBEsol on the mesh": 25.4}, "axial_b_MHz": {"HSE06": 7.3, "DD-PBE0": 7.89, "r²SCAN": 7.89, "PBEsol": 8.33, "PBEsol on the mesh": 8.24}, "principal_values_in_HSE06_MHz": [38.8, 17.2, 16.7], "axis_of_b_in_HSE06": "0.38 -0.66 0.66"}, {"nucleus": "¹¹⁵In", "count": 3, "place_Å": "7.21 7.20 -1.30", "from_the_nearest_atom_with_the_most_spin_Å": 8.31, "neighbours": "4 P at 2.55 to 2.56 Å", "spin_on_each_atom": {"HSE06": 0.003, "DD-PBE0": 0.003, "r²SCAN": 0.003, "PBEsol": 0.003, "PBEsol on the mesh": 0.003}, "spin_in_its_sphere_in_HSE06": {"p": 0.002, "d": 0.001}, "isotropic_a_MHz": {"HSE06": 8.35, "DD-PBE0": 8.78, "r²SCAN": 8.59, "PBEsol": 10.3, "PBEsol on the mesh": 12.0}, "axial_b_MHz": {"HSE06": 1.4, "DD-PBE0": 1.54, "r²SCAN": 1.58, "PBEsol": 1.75, "PBEsol on the mesh": 1.69}, "principal_values_in_HSE06_MHz": [11.2, 7.12, 6.77], "axis_of_b_in_HSE06": "-0.52 -0.52 0.68"}], "agreement_between_methods": {"about": "Each is against HSE06. The overlap is 1 − Σ|s − s′|/Σ(|s| + |s′|) over all atoms, and is 1 where their spins are the same. The counts and the mean are over the shells above that have a principal value of 5 MHz or more in HSE06, and the mean is of the changes' sizes, in the principal value whose axis lies nearest to that of HSE06's largest.", "DD-PBE0": {"overlap_of_the_atoms'_spins": 0.96, "shells_with_the_same_sign_of_a": "8 of 8", "same_strongest_shell": true, "mean_change_in_the_largest_principal_value_percent": 4}, "r²SCAN": {"overlap_of_the_atoms'_spins": 0.97, "shells_with_the_same_sign_of_a": "8 of 8", "same_strongest_shell": true, "mean_change_in_the_largest_principal_value_percent": 8}, "PBEsol": {"overlap_of_the_atoms'_spins": 0.91, "shells_with_the_same_sign_of_a": "8 of 8", "same_strongest_shell": true, "mean_change_in_the_largest_principal_value_percent": 10}}, "host_crystal": {"space_group": "F-43m", "primitive_cell_Å": ["2.9534 -2.9534 0.0000", "-2.9534 0.0000 -2.9533", "2.9534 2.9534 0.0000"], "supercell_matrix": [[-3, -6, -3], [-3, 0, 3], [-3, 0, -3]], "nearest_image_Å": 17.7}, "run_times": ["a rough start in PBEsol or PBEsol+U, an HSE06 relaxation, and the couplings in HSE06 and then in the three other methods, and in PBEsol on a mesh, in VASP (217 atoms): 18,214 s on 32 vCPUs (AMD EPYC)."]}